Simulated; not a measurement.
{"formula": "LiAg3Ir2O6", "space_group": "C2/m", "property": "magnetic moments under pressure", "method": {"name": "r²SCAN, from cells of slightly less and more volume with the shape and atoms relaxed, at 0 K", "program": "dft", "known_error": "In our tests of r²SCAN on three strongly magnetic metals, the net moment's fall with pressure was within 12% of the measured one in two of them, but three times too small in YFe₂, and in 29 crystals whose d ln m/d ln V was 1 or more, another meta-GGA found no magnetic order in half, and typically differed by a factor of two in the rest."}, "notes": ["The values leave out spin–orbit coupling.", "The remaining notes are on the crystal's structure and ground state.", "Without a U, r²SCAN can turn an insulating oxide or halide with moments into a metal.", "The magnetic orders were compared without spin–orbit coupling, which is strong on Ir, and can change which is lowest.", "r²SCAN can give a metal moments that are too large, or that the real one lacks, and can choose the wrong order."], "values": {"log_moment_slope_with_log_volume": -0.13, "hydrostatic_bulk_modulus_GPa": 99.1}, "structure": {"cell": {"a": 5.301, "b": 9.117, "c": 6.527, "beta": 105.65}, "sites": [["Li", "2a", 0, 0, 0], ["Ag", "2d", 0, 0.5, 0.5], ["Ag", "4h", 0, 0.171, 0.5], ["Ir", "4g", 0, 0.3331, 0], ["O", "4i", 0.4079, 0, 0.1655], ["O", "8j", 0.1228, 0.1769, 0.835]], "relaxed_in": "r²SCAN", "starting_structure": "a measured one from the Crystallography Open Database"}, "ground_state": {"method": "r²SCAN", "program": "dft", "energy_above_hull_meV_per_atom": 24, "magnetic_order": "ferromagnetic"}, "notes_on_the_results": {"notes": ["With 2% less and more volume (steps of 0.02 in ln V), and the shape and atoms relaxed, in the same magnetic order, the pressure changes by +1.98 and −1.99 GPa, which is a bulk modulus of 99.1 GPa. Each 1% of volume changes a by 0.41%, b by 0.55% and c by 0.09%, and the angles too.", "The integral of the spin density's size, which is 0.17 μB per atom, changes by +0.20% when squeezed and by −0.34% when stretched, so d ln m/d ln V is −0.13. The net moment doesn't change."]}, "run_times": {"this_property": ["r²SCAN relaxation in a fixed cell, 9 runs (12 atoms, 700 k-points, spin-polarised): from 38 s (3 steps) to 1.8 min (5 steps) on 16 vCPUs (AMD EPYC), summing to 8.7 min."]}}